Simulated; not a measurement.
{"formula": "SrZrAs2", "space_group": "R-3m", "property": "surface energy and work function", "of": {"face": "(0 0 0 1)", "termination": "half a plane of Sr, with As at 2.02 Å beneath it as cut"}, "method": {"name": "r²SCAN+rVV10 on a slab", "program": "dft", "known_error": "In our r²SCAN tests, work functions were 0.2 eV too low on average and up to 0.7 (37 faces of 16 crystals), and five elements' mean surface energies within 21% of measurement; compounds' are untested."}, "notes": ["The surface stress is rough: in our test on one face of a metal, it went from 0.8 to 1.9 N/m with the mesh and the thickness.", "The cut leaves half of one plane on each side, and a face that ends in a whole plane can have very different values.", "The cut breaks 21.4 Sr–As (3.08 Å) bonds per nm², for the two new faces together.", "The slab is bare and stoichiometric. A learned potential (PET-OMat) chose its cut and starting positions, from which r²SCAN+rVV10 relaxed it. A reconstruction may have been missed, and no other thickness was tried."], "caution": "Some of these results are doubtful; see the notes after them.", "structure": {"cell": {"a": 4.025, "c": 21.128}, "sites": [["Sr", "3a", 0, 0, 0], ["Zr", "3b", 0, 0, 0.5], ["As", "6c", 0, 0, 0.2379]], "relaxed_in": "r²SCAN+rVV10", "starting_structure": "a calculated one from the Alexandria database", "slab": {"atoms": 16, "thickness_A": 14.1, "surface_cell": {"a": 4.03, "b": 6.97, "gamma": 90.0}}}, "values": {"surface_energy_J_per_m2": 1.4, "work_function_eV": 1.97, "tensile_surface_stress_averaged_over_directions_N_per_m": 0.3, "outer_atoms_move_out_from_slab_middle_A": {"Sr": -0.33}}, "ground_state": {"method": "r²SCAN+rVV10", "program": "dft", "energy_above_hull_meV_per_atom": 0, "magnetic_order": "none"}, "notes_on_the_results": {"notes": ["Those differ slightly, which adds to the error of any difference between the runs, and can by itself fail a check."]}, "run_times": {"this_property": ["The learned potential PET-OMat, first guess at the structure, which DFT may not use (4 atoms): 8 s on 4 vCPUs (AMD EPYC).", "The learned potential PET-OMat, screening and relaxations of candidate slabs, 3 runs (at most 112 atoms): from 19 s (1 face) to 2.4 min (13 faces) on 16 vCPUs, summing to 3.6 min.", "r²SCAN+rVV10 relaxation in a fixed cell, 4 runs (cell with vacuum): from 15 s (20 atoms, 45 k-points, 4 steps) to 3.1 min (40 atoms, 25 k-points, 6 steps) on 16 vCPUs, summing to 4.8 min.", "r²SCAN+rVV10 single point, 5 runs: from 22 s (8 atoms, 1,120 k-points) to 2.2 min (40 atoms, 56 k-points, cell with vacuum) on 16 vCPUs (AMD EPYC), summing to 4.8 min.", "r²SCAN+rVV10 single point (4 atoms, 2,254 k-points): 57 s on 4 vCPUs (Intel Xeon).", "r²SCAN+rVV10 single point (16 atoms, 112 k-points, cell with vacuum): 45 s on 16 vCPUs (AMD EPYC).", "Together these used 3.8 vCPU-hours.", "These runs were for 4 cuts of its faces together."]}}